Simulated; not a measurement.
{"material": "amorphous SiO₂/largely crystalline HfO₂ with an oxide layer of 75% Ba and 25% Ge", "family": "dipole layers between amorphous silica and largely crystalline hafnia", "design": {"dopant": "Ba", "codopant": "Ge", "share": 25}, "added_cations_1e14_per_cm2": {"Ba": 5.44, "Ge": 1.81}, "method": "Learned potentials made this structure. NEP89 quenched the two films, and PET-MAD relaxed them, and then, with every mass set to 25 u, melted the middle of the stack at 5000 K, held it at 3200 K for 4.5 ps, cooled it to 1400 K in 9 ps and then to 100 K, and relaxed it. r²SCAN at 500 eV (PAW, Γ point, dipole correction) then relaxed it for up to 12 steps, towards 0.12 eV/Å. Atoms tagged 0 stayed where the potentials put them, and those tagged 2 moved as one body. The undoped stacks' and crystalline oxides' values were calculated beforehand in the DFT code, with the same PAW files. A threshold shift is the vacuum step of a blank, which is the same stack with a layer of HfO₂, less this stack's.", "check_against_measurements": "This method missed its check: for six elements, differences between mean shifts were 0.32 V off, where 0.25 was allowed and predicting no change gives 0.44. That supports a large change's direction, and not its size. The other quantities are unchecked. No measured shift was compared for Ba. No measured shift was compared for Ge.", "limits": "There is no silicon channel, gate metal or fixed charge, and the layer was put at the interface by hand. The potentials have no explicit long-range electrostatics. PET-MAD's energies favour large dipoles more than r²SCAN's do, so it probably exaggerates differences between layers. The slab's free faces can set its gap. The melt's height is fixed by an assumed volume for each oxide, which the added thickness mostly repeats.", "note": "This is one small glass. Its step scatters from glass to glass by 0.6 to 1.2 V, depending on the layer, so only the mean of many is a prediction. A state's shares are as the DFT code divides it among the atoms, and another division would give other shares.", "zero_of_the_shifts": "The blank only adds HfO₂ to HfO₂, which should shift nothing, yet its vacuum step lies 0.26 ± 0.05 V from that of the stack with no layer, for an unknown cause. So the zero of these shifts is unsure by about that much, and those from the blank were mostly more negative than the measured ones.", "threshold_shift_of_all_cells_V": {"mean": -1.152, "standard_error": 0.093, "cells": 126, "mean_from_the_stack_with_no_layer": -0.889}, "r2SCAN": {"vacuum_step_hafnia_less_silica_eV": -1.568, "slab_gap_eV": 3.92, "highest_filled_state_shares": {"O": 0.94, "Si": 0.04, "Hf": 0.0, "Ba": 0.01, "Ge": 0.0}, "lowest_empty_state_shares": {"O": 0.43, "Si": 0.0, "Hf": 0.55, "Ba": 0.01, "Ge": 0.01}, "threshold_shift_V": 0.466, "largest_force_left_eV_per_angstrom": 0.079, "dopants": {"Ba": {"effective_coordination_number": 5.96, "oxygen_bond_angstrom": 2.738, "share_of_its_oxygens_on_Si": 0.48, "share_of_its_oxygens_on_Hf": 0.52}, "Ge": {"effective_coordination_number": 3.86, "oxygen_bond_angstrom": 1.767, "share_of_its_oxygens_on_Si": 0.0, "share_of_its_oxygens_on_Hf": 0.88}}, "Si_O_Si_bridges": 45, "oxygens_on_one_Si": 6, "O_O_bonds": 0}, "structure_from_the_learned_potentials": {"cell_angstrom": [10.5, 10.5, 29.0], "elements": "O Si O Si O O Si Si O Si O Si O O O O Si O O O O Si Si O O O Si O O O O O Si O O O O Si O O O O Si O O Si Si Si O O O Si O O Si O O O O O O Si Si O O O O O Si Si Si Si O O O O O Hf O Hf O Hf O O O O Hf O O O Hf O O O Hf Hf O O O O O Hf O O O Hf O O O O O Hf Hf Hf Hf Hf Hf O O Hf O O O O Hf Hf O Hf O O Hf O Hf O O O O Hf Hf Hf O O O O Ba Ba O O Ba O Ge Ba O O O Ba O Ba O O Ge O", "tags": "110001111000001110101000011001101010100010010100000011001001111111111100121211121111221212211211111221221222122112122122212212122222111122121211111111111111111111", "positions_angstrom": [[1.457, 7.794, 12.883], [5.457, 2.637, 12.256], [5.775, 4.204, 5.305], [0.482, 7.724, 5.948], [7.397, 4.171, 7.315], [2.703, 3.757, 9.773], [5.585, 10.228, 10.811], [2.578, 7.182, 11.957], [6.978, 3.189, 11.955], [7.151, 4.893, 5.868], [1.87, 5.605, 8.184], [2.647, 4.184, 8.194], [4.549, 8.046, 6.206], [10.038, 4.964, 7.18], [6.829, 2.571, 9.383], [6.758, 5.101, 10.025], [6.372, 6.572, 9.575], [0.224, 9.252, 5.404], [7.627, 7.62, 9.423], [6.677, 8.81, 7.319], [5.316, 1.162, 11.569], [1.114, 0.074, 5.856], [10.056, 5.0, 5.548], [2.691, 8.866, 8.109], [0.391, 0.531, 7.225], [0.504, 4.116, 11.59], [3.003, 4.045, 11.345], [0.072, 7.45, 7.524], [1.223, 1.496, 5.075], [8.943, 3.765, 10.274], [0.673, 1.382, 11.806], [8.544, 4.627, 5.044], [2.725, 9.154, 9.68], [0.797, 4.043, 5.068], [2.431, 3.024, 12.522], [3.434, 2.932, 5.359], [6.717, 10.113, 9.653], [5.918, 7.465, 6.837], [4.088, 4.281, 7.458], [10.306, 6.548, 5.066], [3.961, 7.701, 12.741], [8.363, 1.619, 7.41], [0.286, 5.98, 8.204], [5.099, 2.684, 13.832], [2.669, 10.062, 5.91], [7.365, 3.68, 10.425], [9.507, 0.617, 8.032], [7.537, 9.067, 8.665], [5.611, 6.534, 8.129], [2.092, 7.518, 5.896], [8.942, 9.605, 8.137], [4.738, 3.371, 6.262], [9.736, 9.717, 11.464], [9.906, 1.097, 9.519], [7.131, 2.637, 7.799], [1.788, 3.089, 7.322], [8.969, 5.768, 12.063], [5.706, 2.26, 7.032], [6.842, 6.506, 5.9], [6.465, 6.923, 13.328], [4.121, 9.851, 10.196], [0.117, 0.272, 10.727], [5.551, 7.668, 12.288], [5.422, 7.117, 10.752], [4.593, 3.748, 11.474], [2.571, 7.74, 10.438], [5.941, 9.264, 12.078], [1.566, 10.16, 10.167], [0.763, 2.828, 12.553], [9.782, 4.99, 10.962], [1.808, 2.898, 5.684], [3.081, 8.616, 6.544], [9.23, 7.919, 19.79], [2.09, 9.098, 23.952], [9.372, 2.29, 19.212], [5.59, 9.096, 23.948], [5.618, 0.543, 20.264], [0.316, 6.633, 19.735], [6.428, 1.533, 15.994], [3.841, 2.698, 23.514], [2.167, 5.376, 20.294], [2.281, 4.173, 18.432], [7.348, 5.421, 18.384], [5.888, 9.302, 16.133], [3.843, 4.168, 22.123], [7.342, 4.167, 22.132], [5.322, 7.564, 16.977], [2.099, 6.655, 23.896], [4.585, 0.806, 17.771], [0.34, 4.171, 22.136], [7.339, 2.694, 23.519], [3.989, 3.53, 16.825], [4.105, 3.327, 19.417], [9.089, 6.654, 23.904], [3.629, 6.919, 19.848], [8.852, 4.12, 18.683], [7.222, 7.966, 18.116], [9.269, 4.189, 16.72], [2.225, 0.217, 20.28], [2.094, 3.846, 23.944], [7.344, 1.442, 21.932], [4.474, 2.025, 15.675], [3.848, 6.696, 21.938], [0.332, 1.445, 21.938], [8.96, 5.422, 20.328], [5.593, 5.285, 22.42], [0.338, 9.416, 22.138], [7.343, 6.694, 21.941], [3.638, 7.701, 16.017], [3.838, 9.416, 22.131], [9.088, 3.845, 23.952], [9.055, 8.84, 17.726], [3.838, 1.411, 19.704], [3.841, 7.947, 23.525], [7.492, 1.301, 19.809], [0.34, 7.95, 23.532], [9.09, 5.286, 22.428], [9.07, 0.148, 20.394], [5.591, 1.402, 23.884], [7.34, 7.946, 23.528], [3.839, 1.441, 21.932], [7.604, 0.136, 18.109], [7.342, 9.414, 22.134], [5.591, 6.652, 23.898], [0.374, 0.967, 19.697], [0.338, 2.698, 23.522], [6.906, 2.997, 18.854], [5.591, 0.03, 22.415], [0.342, 6.697, 21.946], [9.088, 9.097, 23.956], [2.088, 0.033, 22.421], [5.587, 3.844, 23.945], [7.471, 6.834, 19.788], [9.199, 9.382, 15.897], [10.215, 6.986, 17.61], [1.871, 7.832, 19.464], [2.088, 1.406, 23.889], [9.088, 0.034, 22.422], [5.472, 4.515, 18.241], [2.093, 5.287, 22.422], [5.703, 5.636, 16.48], [9.086, 1.403, 23.895], [0.326, 4.738, 18.828], [4.559, 8.253, 18.715], [9.632, 1.45, 15.917], [9.286, 8.106, 13.277], [3.741, 5.703, 18.255], [0.043, 10.26, 18.167], [2.459, 9.458, 17.311], [10.299, 5.924, 9.728], [6.169, 0.186, 17.091], [3.334, 5.591, 14.863], [9.942, 6.146, 14.903], [2.763, 5.562, 11.884], [1.818, 2.201, 18.742], [7.811, 4.867, 14.181], [1.539, 4.886, 16.595], [2.713, 10.284, 13.021], [0.01, 2.759, 13.94], [3.055, 0.796, 15.27], [10.424, 5.59, 16.429], [5.567, 5.797, 20.163]]}, "structure_after_r2SCAN": {"cell_angstrom": [10.5, 10.5, 29.0], "elements": "O Si O Si O O Si Si O Si O Si O O O O Si O O O O Si Si O O O Si O O O O O Si O O O O Si O O O O Si O O Si Si Si O O O Si O O Si O O O O O O Si Si O O O O O Si Si Si Si O O O O O Hf O Hf O Hf O O O O Hf O O O Hf O O O Hf Hf O O O O O Hf O O O Hf O O O O O Hf Hf Hf Hf Hf Hf O O Hf O O O O Hf Hf O Hf O O Hf O Hf O O O O Hf Hf Hf O O O O Ba Ba O O Ba O Ge Ba O O O Ba O Ba O O Ge O", "tags": "110001111000001110101000011001101010100010010100000011001001111111111100121211121111221212211211111221221222122112122122212212122222111122121211111111111111111111", "positions_angstrom": [[1.49, 7.844, 12.794], [5.583, 2.61, 12.197], [5.775, 4.204, 5.305], [0.482, 7.724, 5.948], [7.397, 4.171, 7.315], [2.76, 3.748, 9.763], [5.619, 10.184, 10.819], [2.626, 7.176, 11.934], [7.095, 3.16, 11.898], [7.151, 4.893, 5.868], [1.87, 5.605, 8.184], [2.647, 4.184, 8.194], [4.549, 8.046, 6.206], [10.038, 4.964, 7.18], [6.856, 2.564, 9.379], [6.831, 5.088, 9.978], [6.396, 6.555, 9.563], [0.224, 9.252, 5.404], [7.636, 7.619, 9.413], [6.677, 8.81, 7.319], [5.384, 1.128, 11.558], [1.114, 0.074, 5.856], [10.056, 5.0, 5.548], [2.691, 8.866, 8.109], [0.391, 0.531, 7.225], [0.586, 4.167, 11.521], [3.093, 4.048, 11.32], [0.072, 7.45, 7.524], [1.223, 1.496, 5.075], [9.028, 3.752, 10.188], [0.786, 1.443, 11.707], [8.544, 4.627, 5.044], [2.742, 9.128, 9.679], [0.797, 4.043, 5.068], [2.501, 3.058, 12.507], [3.434, 2.932, 5.359], [6.727, 10.112, 9.643], [5.918, 7.465, 6.837], [4.088, 4.281, 7.458], [10.306, 6.548, 5.066], [3.996, 7.721, 12.709], [8.363, 1.619, 7.41], [0.286, 5.98, 8.204], [5.307, 2.666, 13.78], [2.669, 10.062, 5.91], [7.453, 3.678, 10.38], [9.507, 0.617, 8.032], [7.537, 9.067, 8.665], [5.611, 6.534, 8.129], [2.092, 7.518, 5.896], [8.942, 9.605, 8.137], [4.738, 3.371, 6.262], [9.775, 9.807, 11.543], [9.912, 1.093, 9.514], [7.131, 2.637, 7.799], [1.788, 3.089, 7.322], [8.966, 5.708, 12.013], [5.706, 2.26, 7.032], [6.842, 6.506, 5.9], [6.424, 6.795, 13.352], [4.134, 9.823, 10.234], [0.152, 0.296, 10.719], [5.59, 7.617, 12.294], [5.456, 7.058, 10.761], [4.679, 3.725, 11.461], [2.621, 7.695, 10.397], [6.019, 9.201, 12.058], [1.569, 10.119, 10.159], [0.838, 2.874, 12.472], [9.822, 4.986, 10.914], [1.808, 2.898, 5.684], [3.081, 8.616, 6.544], [9.871, 7.759, 19.515], [2.736, 8.96, 23.674], [9.996, 2.103, 18.875], [6.236, 8.957, 23.67], [6.251, 0.376, 19.99], [0.969, 6.479, 19.459], [6.926, 1.373, 15.701], [4.487, 2.56, 23.236], [2.804, 5.233, 20.025], [2.91, 4.02, 18.122], [7.989, 5.266, 18.15], [6.508, 9.11, 15.818], [4.489, 4.029, 21.845], [7.988, 4.028, 21.854], [5.952, 7.364, 16.673], [2.745, 6.516, 23.619], [5.167, 0.594, 17.501], [0.986, 4.032, 21.858], [7.985, 2.555, 23.241], [4.469, 3.356, 16.64], [4.749, 3.15, 19.175], [9.735, 6.516, 23.626], [4.273, 6.762, 19.572], [9.497, 3.968, 18.448], [7.87, 7.797, 17.829], [9.872, 4.054, 16.503], [2.851, 0.054, 20.01], [2.74, 3.708, 23.666], [7.99, 1.303, 21.655], [4.889, 1.798, 15.573], [4.494, 6.558, 21.66], [0.978, 1.306, 21.66], [9.614, 5.282, 20.068], [6.239, 5.147, 22.142], [0.984, 9.278, 21.86], [7.989, 6.556, 21.664], [4.254, 7.454, 15.794], [4.484, 9.278, 21.854], [9.734, 3.707, 23.674], [9.693, 8.66, 17.457], [4.456, 1.243, 19.446], [4.487, 7.809, 23.247], [8.118, 1.126, 19.521], [0.986, 7.811, 23.254], [9.736, 5.148, 22.15], [9.697, -0.0, 20.114], [6.237, 1.264, 23.606], [7.986, 7.808, 23.25], [4.485, 1.303, 21.654], [8.197, -0.012, 17.805], [7.988, 9.275, 21.856], [6.237, 6.514, 23.62], [1.008, 0.808, 19.41], [0.984, 2.56, 23.244], [7.544, 2.833, 18.588], [6.237, -0.108, 22.137], [0.988, 6.558, 21.668], [9.734, 8.959, 23.678], [2.734, -0.105, 22.143], [6.233, 3.706, 23.667], [8.114, 6.695, 19.517], [9.767, 9.244, 15.645], [10.889, 6.863, 17.329], [2.519, 7.682, 19.214], [2.734, 1.268, 23.611], [9.734, -0.105, 22.144], [6.115, 4.348, 18.053], [2.739, 5.148, 22.144], [6.339, 5.393, 16.242], [9.732, 1.265, 23.617], [0.962, 4.594, 18.558], [5.228, 8.068, 18.427], [9.996, 1.323, 15.802], [9.36, 8.038, 13.212], [4.379, 5.532, 18.005], [0.659, 10.103, 17.895], [3.019, 9.191, 17.034], [10.298, 5.976, 9.721], [6.757, -0.004, 16.784], [4.052, 5.33, 14.571], [10.312, 6.035, 14.696], [2.872, 5.562, 11.86], [2.448, 2.06, 18.504], [8.178, 4.64, 14.178], [2.121, 4.769, 16.281], [2.733, 10.28, 12.91], [0.022, 2.809, 13.82], [3.408, 0.645, 15.154], [10.998, 5.454, 16.129], [6.207, 5.622, 19.905]]}, "run_times": ["melt and quench of 2 cells with the learned potential PET-MAD, 64 runs (162 atoms): 2,371 to 5,927 s each on 4 vCPUs (AMD EPYC, Intel Xeon).", "r²SCAN relaxation, 126 runs (162 atoms): 121 to 983 s each on 16 vCPUs (AMD EPYC, Intel Xeon).", "HSE06 single point, 4 runs (162 atoms): 377 to 1,024 s each on 16 vCPUs (AMD EPYC, Intel Xeon).", "r²SCAN relaxation (162 atoms): 635 s on 16 vCPUs (AMD EPYC)."]}